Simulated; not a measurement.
{"material": "amorphous SiO₂/largely crystalline HfO₂ with an oxide layer of 75% Mg and 25% W", "family": "dipole layers between amorphous silica and largely crystalline hafnia", "design": {"dopant": "Mg", "codopant": "W", "share": 25}, "added_cations_1e14_per_cm2": {"Mg": 5.44, "W": 1.81}, "method": "Learned potentials made this structure. NEP89 quenched the two films, and PET-MAD relaxed them, and then, with every mass set to 25 u, melted the middle of the stack at 5000 K, held it at 3200 K for 4.5 ps, cooled it to 1400 K in 9 ps and then to 100 K, and relaxed it. r²SCAN at 500 eV (PAW, Γ point, dipole correction) then relaxed it for up to 12 steps, towards 0.12 eV/Å. Atoms tagged 0 stayed where the potentials put them, and those tagged 2 moved as one body. The undoped stacks' and crystalline oxides' values were calculated beforehand in the DFT code, with the same PAW files. A threshold shift is the vacuum step of a blank, which is the same stack with a layer of HfO₂, less this stack's.", "check_against_measurements": "This method missed its check: for six elements, differences between mean shifts were 0.32 V off, where 0.25 was allowed and predicting no change gives 0.44. That supports a large change's direction, and not its size. The other quantities are unchecked. No measured shift was compared for W.", "limits": "There is no silicon channel, gate metal or fixed charge, and the layer was put at the interface by hand. The potentials have no explicit long-range electrostatics. PET-MAD's energies favour large dipoles more than r²SCAN's do, so it probably exaggerates differences between layers. The slab's free faces can set its gap. The melt's height is fixed by an assumed volume for each oxide, which the added thickness mostly repeats.", "note": "This is one small glass. Its step scatters from glass to glass by 0.6 to 1.2 V, depending on the layer, so only the mean of many is a prediction. A state's shares are as the DFT code divides it among the atoms, and another division would give other shares.", "zero_of_the_shifts": "The blank only adds HfO₂ to HfO₂, which should shift nothing, yet its vacuum step lies 0.26 ± 0.05 V from that of the stack with no layer, for an unknown cause. So the zero of these shifts is unsure by about that much, and those from the blank were mostly more negative than the measured ones. This layer's mean shift is negative from the blank and positive from the stack with no layer, so the calculation doesn't show which way it moves a threshold.", "threshold_shift_of_all_cells_V": {"mean": -0.252, "standard_error": 0.067, "cells": 127, "mean_from_the_stack_with_no_layer": 0.016}, "r2SCAN": {"vacuum_step_hafnia_less_silica_eV": -0.138, "slab_gap_eV": 2.643, "highest_filled_state_shares": {"Si": 0.0, "O": 0.95, "Hf": 0.03, "Mg": 0.01, "W": 0.0}, "lowest_empty_state_shares": {"Si": 0.0, "O": 0.37, "Hf": 0.06, "Mg": 0.0, "W": 0.57}, "threshold_shift_V": -1.11, "largest_force_left_eV_per_angstrom": 0.066, "dopants": {"Mg": {"effective_coordination_number": 3.83, "oxygen_bond_angstrom": 1.997, "share_of_its_oxygens_on_Si": 0.63, "share_of_its_oxygens_on_Hf": 0.42}, "W": {"effective_coordination_number": 4.66, "oxygen_bond_angstrom": 1.838, "share_of_its_oxygens_on_Si": 0.0, "share_of_its_oxygens_on_Hf": 0.8}}, "Si_O_Si_bridges": 42, "oxygens_on_one_Si": 12, "O_O_bonds": 0}, "structure_from_the_learned_potentials": {"cell_angstrom": [10.5, 10.5, 29.0], "elements": "Si O O O O O O Si O Si O O Si O Si Si O O O O O O O Si O Si Si Si O Si O O Si O Si O O O Si Si O O O O O O Si Si O O O O O O Si Si O O O O O Si Si O O O O Si O Si O Si Hf O O Hf O O Hf Hf Hf O O Hf O O Hf O O O O O O Hf Hf O O Hf O O O O O O O O Hf O O Hf O O Hf Hf O O Hf O O O O O O Hf O Hf O O O Hf O O O Hf Hf Hf Hf O O O O O Hf Hf O Mg O Mg O Mg O O W O Mg O O W O Mg O O O Mg", "tags": "11101010101011101001100101010110001111101001011000011100110100110100000121111222111222112121221211121112111222122122121122212111121221212121222211111111111111111111", "positions_angstrom": [[6.616, 3.952, 13.564], [2.621, 9.944, 11.231], [2.866, 7.091, 16.204], [4.388, 4.452, 6.291], [1.723, 7.531, 11.808], [7.135, 4.186, 6.224], [1.884, 1.817, 11.964], [8.097, 5.47, 6.6], [6.154, 2.858, 12.408], [2.338, 1.19, 6.036], [6.384, 1.505, 10.049], [5.652, 2.505, 7.669], [5.738, 7.805, 9.846], [4.0, 6.615, 13.212], [8.979, 4.378, 11.952], [0.326, 8.301, 8.66], [9.01, 0.219, 10.165], [5.387, 7.601, 8.269], [7.51, 8.94, 7.202], [6.969, 0.271, 12.366], [5.703, 7.124, 15.21], [2.685, 3.723, 8.003], [7.8, 0.941, 7.793], [1.181, 3.145, 11.34], [9.202, 10.196, 5.647], [6.036, 1.415, 11.692], [0.176, 9.542, 5.978], [2.23, 5.625, 16.012], [9.549, 5.746, 5.899], [3.078, 0.966, 11.256], [6.856, 9.021, 10.032], [5.148, 8.707, 6.007], [6.307, 1.23, 8.44], [0.181, 9.492, 7.592], [2.635, 8.385, 10.782], [6.343, 5.513, 13.191], [9.529, 8.204, 9.648], [1.902, 4.484, 11.605], [7.316, 5.262, 9.379], [5.132, 10.328, 6.263], [8.244, 3.86, 13.299], [1.743, 5.409, 6.063], [5.978, 4.854, 8.505], [9.725, 5.709, 12.371], [0.517, 6.892, 7.87], [3.317, 1.706, 9.794], [5.488, 6.873, 13.593], [0.481, 6.482, 6.296], [0.49, 7.967, 5.511], [2.345, 2.781, 5.578], [3.814, 0.568, 5.718], [4.25, 7.982, 10.521], [1.757, 8.454, 9.399], [10.028, 3.115, 11.596], [2.765, 4.144, 6.433], [6.256, 7.944, 6.938], [8.074, 4.329, 10.529], [7.995, 9.411, 14.463], [8.501, 5.274, 8.175], [4.511, 0.99, 11.951], [6.557, 0.323, 5.6], [7.849, 10.387, 6.531], [7.393, 9.318, 12.985], [8.63, 8.793, 11.963], [1.267, 0.123, 5.406], [0.926, 2.651, 9.676], [5.297, 0.058, 7.889], [2.272, 2.344, 8.749], [1.971, 1.234, 7.619], [5.749, 4.013, 7.115], [7.004, 6.656, 6.32], [8.468, 9.258, 10.36], [10.035, 2.182, 23.159], [4.698, 7.544, 19.752], [4.809, 0.449, 19.545], [8.58, 7.267, 18.343], [8.978, 0.337, 16.655], [3.637, 3.931, 23.585], [2.194, 7.43, 22.064], [4.785, 5.679, 23.152], [0.685, 5.796, 19.459], [2.032, 7.305, 19.772], [9.41, 5.4, 18.607], [10.033, 5.681, 23.167], [6.035, 5.68, 21.567], [6.077, 0.429, 23.533], [0.725, 1.971, 19.473], [5.87, 0.172, 15.599], [8.885, 7.433, 23.594], [9.466, 2.502, 18.527], [8.888, 0.438, 23.594], [1.743, 2.17, 17.663], [8.886, 3.93, 23.589], [4.784, 9.177, 23.157], [5.796, 9.271, 19.466], [0.784, 9.175, 21.582], [7.089, 3.945, 19.855], [8.236, 4.051, 17.652], [6.728, 6.526, 10.217], [0.828, 3.933, 23.532], [10.198, 8.462, 17.621], [1.553, 5.358, 17.579], [10.017, 7.472, 19.834], [3.312, 9.178, 21.77], [7.228, 7.403, 19.846], [9.916, 0.238, 19.264], [9.711, 8.932, 15.67], [8.564, 2.183, 21.77], [0.828, 0.432, 23.532], [7.45, 7.432, 22.06], [3.233, 1.44, 15.265], [3.637, 7.43, 23.584], [10.036, 9.181, 23.169], [5.719, 5.674, 19.503], [8.563, 9.184, 21.783], [3.309, 5.68, 21.768], [3.227, 3.897, 18.132], [0.791, 2.18, 21.576], [6.859, 5.606, 17.749], [2.232, 9.26, 18.046], [0.783, 5.684, 21.58], [3.316, 2.179, 21.775], [6.078, 3.936, 23.532], [5.693, 2.248, 19.43], [3.637, 0.428, 23.588], [3.39, 7.695, 18.045], [1.665, 3.876, 19.794], [5.048, 8.699, 17.561], [4.636, 2.594, 17.646], [7.451, 0.433, 22.066], [7.366, 9.573, 18.069], [8.562, 5.683, 21.779], [6.077, 7.426, 23.528], [6.412, 8.941, 16.091], [7.448, 3.933, 22.06], [0.784, 9.107, 19.334], [4.784, 2.18, 23.164], [8.948, 4.576, 16.005], [6.038, 2.186, 21.582], [3.385, 4.452, 16.081], [0.827, 7.432, 23.542], [6.038, 9.176, 21.575], [2.199, 3.929, 22.059], [2.2, 0.429, 22.061], [1.817, 0.426, 20.001], [2.305, 5.897, 12.878], [0.847, 10.289, 15.575], [9.882, 5.556, 14.595], [1.358, 5.462, 14.678], [5.314, 5.353, 16.187], [6.021, 3.641, 15.035], [4.473, 3.905, 19.809], [1.607, 1.402, 15.898], [8.146, 7.783, 16.432], [9.495, 1.974, 10.0], [6.206, 8.21, 12.893], [0.703, 2.524, 14.985], [8.382, 0.772, 18.258], [10.16, 7.592, 14.351], [5.129, 1.922, 15.819], [7.338, 0.62, 19.939], [4.275, 5.683, 18.048], [7.143, 2.12, 17.789], [10.292, 7.584, 12.398]]}, "structure_after_r2SCAN": {"cell_angstrom": [10.5, 10.5, 29.0], "elements": "Si O O O O O O Si O Si O O Si O Si Si O O O O O O O Si O Si Si Si O Si O O Si O Si O O O Si Si O O O O O O Si Si O O O O O O Si Si O O O O O Si Si O O O O Si O Si O Si Hf O O Hf O O Hf Hf Hf O O Hf O O Hf O O O O O O Hf Hf O O Hf O O O O O O O O Hf O O Hf O O Hf Hf O O Hf O O O O O O Hf O Hf O O O Hf O O O Hf Hf Hf Hf O O O O O Hf Hf O Mg O Mg O Mg O O W O Mg O O W O Mg O O O Mg", "tags": "11101010101011101001100101010110001111101001011000011100110100110100000121111222111222112121221211121112111222122122121122212111121221212121222211111111111111111111", "positions_angstrom": [[6.623, 3.965, 13.453], [2.57, 9.955, 11.203], [2.95, 7.127, 15.95], [4.388, 4.452, 6.291], [1.737, 7.508, 11.712], [7.135, 4.186, 6.224], [1.903, 1.832, 11.948], [8.097, 5.47, 6.6], [6.04, 2.902, 12.322], [2.338, 1.19, 6.036], [6.385, 1.526, 10.027], [5.652, 2.505, 7.669], [5.752, 7.827, 9.834], [4.103, 6.585, 12.996], [8.971, 4.341, 11.901], [0.326, 8.301, 8.66], [9.057, 0.208, 10.052], [5.387, 7.601, 8.269], [7.51, 8.94, 7.202], [7.016, 0.333, 12.281], [5.764, 7.147, 15.036], [2.685, 3.723, 8.003], [7.8, 0.941, 7.793], [1.192, 3.146, 11.31], [9.202, 10.196, 5.647], [6.014, 1.436, 11.654], [0.176, 9.542, 5.978], [2.296, 5.669, 15.797], [9.549, 5.746, 5.899], [3.076, 0.958, 11.24], [6.873, 9.046, 9.964], [5.148, 8.707, 6.007], [6.307, 1.23, 8.44], [0.181, 9.492, 7.592], [2.645, 8.405, 10.733], [6.465, 5.538, 13.056], [9.527, 8.171, 9.622], [1.92, 4.49, 11.494], [7.314, 5.26, 9.372], [5.132, 10.328, 6.263], [8.22, 3.723, 13.18], [1.743, 5.409, 6.063], [5.978, 4.854, 8.505], [9.676, 5.696, 12.303], [0.517, 6.892, 7.87], [3.326, 1.71, 9.784], [5.567, 6.885, 13.434], [0.481, 6.482, 6.296], [0.49, 7.967, 5.511], [2.345, 2.781, 5.578], [3.814, 0.568, 5.718], [4.265, 8.042, 10.484], [1.776, 8.484, 9.344], [10.045, 3.109, 11.549], [2.765, 4.144, 6.433], [6.256, 7.944, 6.938], [8.061, 4.29, 10.484], [8.069, 9.465, 14.32], [8.501, 5.274, 8.175], [4.522, 0.912, 11.905], [6.557, 0.323, 5.6], [7.849, 10.387, 6.531], [7.428, 9.371, 12.873], [8.658, 8.83, 11.874], [1.267, 0.123, 5.406], [0.925, 2.632, 9.651], [5.297, 0.058, 7.889], [2.272, 2.344, 8.749], [1.971, 1.234, 7.619], [5.749, 4.013, 7.115], [7.004, 6.656, 6.32], [8.482, 9.269, 10.286], [10.128, 2.236, 22.892], [4.762, 7.589, 19.514], [4.905, 0.497, 19.319], [8.667, 7.319, 18.11], [9.059, 0.406, 16.402], [3.73, 3.984, 23.319], [2.287, 7.483, 21.797], [4.878, 5.733, 22.885], [0.748, 5.855, 19.217], [2.111, 7.358, 19.502], [9.478, 5.448, 18.38], [10.126, 5.735, 22.901], [6.128, 5.734, 21.3], [6.17, 0.482, 23.266], [0.794, 2.024, 19.211], [5.903, 0.181, 15.325], [8.978, 7.486, 23.328], [9.516, 2.554, 18.301], [8.981, 0.492, 23.327], [1.768, 2.236, 17.366], [8.979, 3.984, 23.322], [4.876, 9.23, 22.891], [5.87, 9.308, 19.216], [0.877, 9.228, 21.316], [7.175, 3.99, 19.588], [8.286, 4.099, 17.434], [6.746, 6.543, 10.195], [0.921, 3.986, 23.265], [10.298, 8.499, 17.382], [1.613, 5.421, 17.342], [10.1, 7.531, 19.594], [3.405, 9.232, 21.503], [7.298, 7.465, 19.588], [10.01, 0.293, 18.973], [9.807, 9.002, 15.473], [8.657, 2.236, 21.503], [0.921, 0.485, 23.265], [7.543, 7.485, 21.794], [3.3, 1.512, 14.966], [3.729, 7.483, 23.318], [10.128, 9.234, 22.902], [5.78, 5.727, 19.256], [8.656, 9.237, 21.516], [3.402, 5.733, 21.502], [3.288, 3.933, 17.904], [0.884, 2.234, 21.31], [6.91, 5.645, 17.51], [2.321, 9.312, 17.782], [0.876, 5.738, 21.314], [3.408, 2.232, 21.509], [6.17, 3.99, 23.266], [5.768, 2.293, 19.178], [3.73, 0.481, 23.322], [3.457, 7.739, 17.798], [1.752, 3.925, 19.531], [5.118, 8.739, 17.33], [4.672, 2.607, 17.421], [7.544, 0.486, 21.799], [7.433, 9.634, 17.805], [8.655, 5.736, 21.512], [6.169, 7.48, 23.261], [6.485, 8.984, 15.885], [7.541, 3.986, 21.794], [0.885, 9.172, 19.077], [4.876, 2.233, 22.898], [9.001, 4.617, 15.791], [6.13, 2.24, 21.315], [3.433, 4.482, 15.857], [0.92, 7.485, 23.275], [6.131, 9.229, 21.308], [2.292, 3.983, 21.793], [2.293, 0.482, 21.795], [1.896, 0.493, 19.728], [2.376, 5.902, 12.745], [0.912, 10.383, 15.3], [9.952, 5.652, 14.468], [1.409, 5.496, 14.479], [5.367, 5.39, 16.006], [6.043, 3.688, 14.924], [4.553, 3.951, 19.562], [1.67, 1.498, 15.598], [8.237, 7.81, 16.206], [9.507, 1.978, 9.969], [6.255, 8.25, 12.75], [0.774, 2.604, 14.654], [8.458, 0.834, 18.006], [10.254, 7.651, 14.178], [5.174, 1.929, 15.614], [7.44, 0.67, 19.67], [4.331, 5.723, 17.812], [7.208, 2.166, 17.509], [10.306, 7.562, 12.25]]}, "run_times": ["melt and quench of 2 cells with the learned potential PET-MAD, 64 runs (164 atoms): 1,999 to 5,488 s each on 4 vCPUs (AMD EPYC, Intel Xeon).", "r²SCAN relaxation, 128 runs (164 atoms): 104 to 896 s each on 16 vCPUs (AMD EPYC, Intel Xeon).", "HSE06 single point, 4 runs (164 atoms): 408 to 715 s each on 16 vCPUs (AMD EPYC, Intel Xeon)."]}